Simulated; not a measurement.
{"formula": "Eu2Pd2In", "space_group": "C2/c", "property": "Mössbauer parameters", "of": {"nucleus": "151Eu"}, "method": {"name": "r²SCAN", "program": "dft", "known_error": "In our tests its isomer shifts missed 26 measured ones by 1.3 mm/s on average, of a range of 14."}, "notes": ["The parameters are for atoms at rest. Velocities are for the γ ray of 21.54 keV. The coupling is eQVzz, for the ground level's tabulated quadrupole moment Q of +903 mb (Stone, IAEA, INDC(NDS)-0833, 2021).", "The isomer shift is against EuF₃, from the density at the nucleus by a straight line that is fitted to the measured shifts of 26 sites. It spreads the shifts of Eu(II) about half as widely again as they are measured. For Eu(III) it has held only in oxides and a fluoride. Beside Cl and Br, r²SCAN left that ion partly divalent, and its shift 4 mm/s too low. We haven't compared this nucleus's calculated couplings with measured ones.", "Spin–orbit coupling is left out, which can move the gradients at and beside Eu and In. In our tests it moved some heavy elements' by next to nothing, and Bi's in Bi₂Se₃ by over half.", "The gradients are those of the magnetic state, whose order, uneven filling of the orbitals or slight distortion can give a site a gradient or an asymmetry that the structure's symmetry forbids.", "In a metal, Eu that is really trivalent or of intermediate valence can come out too nearly divalent, with a shift that is several mm/s too low.", "Where the asymmetry is near 1, the signs and Vzz's axis say little.", "The remaining notes are on the crystal's structure and ground state.", "r²SCAN puts Eu's filled 4f levels too high, which narrows the gap of a compound of divalent Eu or closes it, and its volume can be 5% too small.", "r²SCAN can choose the wrong magnetic order in a metal."], "caution": "The crystal's structure or ground state is in some doubt; see the notes after the results.", "values": {"sites": {"Eu": {"isomer_shift_mm_per_s": -6.5, "quadrupole_coupling_mm_per_s": 11.08, "Vzz_1e21_V_per_m2": 8.82, "asymmetry": 0.94, "Vzz_axis": "at 55° to its shortest bond (to Pd)"}}}, "structure": {"cell": {"a": 10.294, "b": 5.865, "c": 8.267, "beta": 104.8}, "sites": [["Eu", "8f", 0.1475, 0.1462, 0.1475], ["Pd", "8f", 0.1352, 0.363, 0.5024], ["In", "4e", 0, 0.65, 0.25]], "relaxed_in": "r²SCAN", "starting_structure": "a calculated one from the Materials Project"}, "ground_state": {"method": "r²SCAN", "program": "dft", "energy_above_hull_meV_per_atom": 0, "magnetic_order": "ferromagnetic"}, "notes_on_the_results": {"notes": ["No hyperfine field is given, since in our tests at Eu and Gd its contact part was 3 to 8 times the whole measured field.", "The remaining notes are on the crystal's structure and ground state.", "Learned potentials relaxed some other structures of this formula and put them higher, and DFT didn't calculate them, so one may still be lower."]}, "run_times": {"this_property": ["r²SCAN single point with electric field gradients, 2 runs (10 atoms, spin-polarised): 1.9 min (810 k-points) and 3.7 min (1,764 k-points) on 16 vCPUs (AMD EPYC)."]}}